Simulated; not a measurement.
{"formula": "Sr2HIO6", "space_group": "P1", "property": "orbital make-up of the electronic states", "method": {"name": "r²SCAN, with Löwdin's projections of the states", "program": "our DFT code", "known_error": "In our tests on 61 crystals, our DFT code and VASP agreed within 0.05 eV on a centre and 1 point on a share nine times in ten, but another choice of orbitals often changes a share by 10 to 60% of itself, and typically moves a centre by 0.1 eV, or by 0.3 for an early metal's d and 0.7 for a metal's p."}, "notes": ["Our DFT code projects the states on free atoms' orbitals, made orthogonal by Löwdin's method, and our own script averages over energy, so counts and shares are approximate.", "A shell's centre is the mean energy of the middle 80% of its filled states, over all its element's atoms, and its marks are the means around their 10% and 90% points. Its count includes its share of the bonds, so a formally empty shell has one too.", "What a shell has below the lowest energy that is counted, as in the 2s bands of N, O and F, is left out, so its count can be short.", "Energies are from the valence-band top, and states are counted down to −12 eV. A shell may have gaps between its marks, so its centre is a mean and needn't be a level. Weight in a distant band can pull a mark far out, and the centre too.", "The shares of the highest filled and the lowest empty state are means over any states that are degenerate with them. Those within 0.3 eV can differ, since a flatter band nearby can outweigh that state.", "The empty d shell of Sr is projected on for the shares, and not for the counts.", "The d shell of Sr is wide enough to take in part of the neighbours' states, so its weight in the filled states can be too high.", "These states are calculated without spin–orbit coupling, which would split I 5p.", "The remaining notes are on the crystal's structure and ground state.", "The gap in r²SCAN is typically 20 to 30% too narrow, by our tests."], "caution": "Some of these results are doubtful; see the notes after them.", "values": {"filled_shells": {"H 1s": {"electrons_per_atom": 0.3, "centre_eV": -6.33, "lower_mark_eV": -8.8, "upper_mark_eV": -3.9}, "I 5p": {"electrons_per_atom": 1.4, "centre_eV": -5.53, "lower_mark_eV": -6.9, "upper_mark_eV": -4.5}, "O 2p": {"electrons_per_atom": 5.1, "centre_eV": -2.0, "lower_mark_eV": -5.6, "upper_mark_eV": -0.3}}, "shares_within_0.3_eV_of_the_valence_band_top_percent": {"O 2p": 96, "Sr 4d": 2, "the rest": 1}, "shares_within_0.3_eV_of_the_conduction_band_bottom_percent": {"O 2p": 49, "H 1s": 3, "I 5p": 2, "Sr 4d": 1, "the rest": 46}, "shares_of_the_highest_filled_state_percent": {"O 2p": 97, "Sr 4d": 2, "the rest": 1}, "shares_of_the_lowest_empty_state_percent": {"O 2p": 46, "H 1s": 3, "I 5p": 2, "the rest": 49}}, "structure": {"cell": {"a": 5.353, "b": 5.74, "c": 5.742, "alpha": 61.59, "beta": 64.72, "gamma": 61.97}, "sites": [["Sr", "1a", 0, 0, 0], ["Sr", "1a", 0.4774, 0.5414, 0.5203], ["H", "1a", 0.8507, 0.5566, 0.9596], ["I", "1a", 0.2387, 0.268, 0.2614], ["O", "1a", 0.0173, 0.5524, 0.4136], ["O", "1a", 0.0473, 0.5478, 0.9332], ["O", "1a", 0.4044, 0.0325, 0.549], ["O", "1a", 0.449, 0.0098, 0.0765], ["O", "1a", 0.518, 0.4483, 0.0382], ["O", "1a", 0.9284, 0.1371, 0.4152]], "relaxed_in": "r²SCAN", "starting_structure": "a calculated one from the Alexandria database"}, "ground_state": {"method": "r²SCAN", "program": "our DFT code", "energy_above_hull_meV_per_atom": 19, "magnetic_order": "none"}, "notes_on_the_results": {"notes": ["The rest of the states lies in shells that aren't named, such as most elements' outer s, or in no orbital, as between the atoms. At the conduction-band bottom it is so large that the named shells are a poor description. Most metals' empty p shells aren't projected on, so their neighbours' counts and shares take in part of that weight."]}, "run_times": {"this_property": ["Our DFT code, r²SCAN single point with density of states, 2 runs (10 atoms, 180 k-points, 2,016-point k-mesh for the density of states): 93 s to 1.9 min each on 16 vCPUs (Intel Xeon).", "Of these, the runs added for the analysis of the shells (methods run: r²SCAN) used 31 vCPU-minutes.", "Of these, the runs added for the analysis of the band edges (methods run: r²SCAN) used 25 vCPU-minutes.", "A calculation may also rest on runs that weren't added for it."]}}